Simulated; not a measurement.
{"formula": "CoPO3F·3H2O", "space_group": "P-1", "property": "surface energy and band edges", "of": {"face": "(1 1 -1)", "termination": "2 O, with 2 H at 0.30 Å beneath it as cut"}, "method": {"name": "r²SCAN+U+rVV10 (U = 2.3 eV on Co) on a slab, with HSE06 for the band edges that are marked so", "program": "dft", "known_error": "Magnets with a gap are untested, and on ten faces of other crystals ionisation energies were on average 0.8 eV too low in r²SCAN and 0.4 eV off in HSE06, and up to 1.7 and 1.1 too low. No slab in those tests had a U."}, "notes": ["The slab was started in the crystal's magnetic order, and no other was tried at the face.", "Layers, chains or molecules can stay where the learned potential left them, with forces under the limit, so the outer atoms' moves are unsure.", "The moments are sizes, for each element's outermost atoms, however deep those lie. Each is within a sphere whose radius is about 0.4 of its atom's shortest bond, so a change in that bond at the face changes the value by that alone.", "The cut breaks 5.3 Co–O (2.06 to 2.09 Å) bonds per nm², besides 2.7 H···O (1.93 Å) hydrogen bonds, for the two new faces together.", "The slab is bare and stoichiometric. A learned potential (PET-OMat) chose its cut and starting positions, from which r²SCAN+U+rVV10 relaxed it, with its middle held. A reconstruction may have been missed.", "The remaining notes are on the crystal's structure and ground state.", "In our tests on oxides, the gap in r²SCAN with a U missed measured ones by 0.5 eV on average, and was about as often too wide as too narrow.", "r²SCAN+U+rVV10 can choose the wrong magnetic order, or give one to a crystal that really has none."], "caution": "Some of these results are doubtful; see the notes after them.", "values": {"surface_energy_J_per_m2": 0.46, "ionisation_energy_eV": 6.99, "electron_affinity_eV": 3.45, "ionisation_energy_hse06_eV": 7.47, "electron_affinity_hse06_eV": 2.81, "gap_at_face_eV": 3.54, "tensile_surface_stress_averaged_over_directions_N_per_m": 0.5, "outer_atoms_move_out_from_slab_middle_A": {"O": {"least": -0.14, "greatest": 0.06}}, "moment_within_spheres_of_topmost_atoms_μB": {"Co": 2.58}, "their_moment_within_spheres_in_the_crystal_μB": {"Co": 2.65}}, "structure": {"cell": {"a": 4.742, "b": 5.565, "c": 10.159, "alpha": 96.27, "beta": 99.59, "gamma": 92.11}, "sites": [["Co", "1a", 0, 0, 0], ["Co", "1f", 0.5, 0, 0.5], ["H", "2i", 0.0082, 0.7567, 0.3978], ["H", "2i", 0.0299, 0.1952, 0.3833], ["H", "2i", 0.1425, 0.5378, 0.9018], ["H", "2i", 0.2335, 0.5535, 0.4208], ["H", "2i", 0.2548, 0.1773, 0.2864], ["H", "2i", 0.3623, 0.746, 0.8882], ["P", "2i", 0.4332, 0.173, 0.8068], ["O", "2i", 0.1606, 0.7109, 0.8909], ["O", "2i", 0.1922, 0.7195, 0.4517], ["O", "2i", 0.2212, 0.2335, 0.8992], ["O", "2i", 0.2313, 0.2292, 0.3802], ["O", "2i", 0.2959, 0.121, 0.6592], ["O", "2i", 0.3631, 0.02, 0.1511], ["F", "2i", 0.3756, 0.5859, 0.1836]], "relaxed_in": "r²SCAN+U+rVV10 (U = 2.3 eV on Co)", "starting_structure": "a calculated one from the Materials Project", "slab": {"atoms": 150, "thickness_A": 17.5, "surface_cell": {"a": 7.44, "b": 10.47, "gamma": 106.1}}}, "ground_state": {"method": "r²SCAN+U+rVV10", "program": "dft", "energy_above_hull_meV_per_atom": 3, "magnetic_order": "ferrimagnetic"}, "notes_on_the_results": {"notes": ["In HSE06 the crystal and the slab may have their open shells in different states, so its band edges are less sure.", "In the slab's middle, the orbitals that have a U started from the crystal's own filling. Near its faces they went on from a thinner slab's, which had started from that too. The free atoms were slightly shaken. Some or all of the outer Co ions ended in another filling than the crystal's. The outer ions' other fillings weren't searched, and one may lie lower.", "Another cut of this face gives 0.46 J/m².", "The remaining notes are on the crystal's structure and ground state.", "Its opposed Co moments are equal, as in an antiferromagnet, and it counts as ferrimagnetic only because no symmetry relates their sites."]}, "run_times": {"this_property": ["The learned potential PET-OMat, first guess at the structure, which DFT may not use (30 atoms): 17 s on 4 vCPUs (AMD EPYC).", "The learned potential PET-OMat, screening and relaxations of candidate slabs, 4 runs: from 3.2 min (at most 96 atoms, 1 face) to 7.6 min (at most 96 atoms, 12 faces) on 16 vCPUs, summing to 24 min.", "r²SCAN+U+rVV10 relaxation in a fixed cell, 13 runs (spin-polarised): from 31 s (30 atoms, 42 k-points, 6 steps) to 11 min (150 atoms, 6 k-points, cell with vacuum, 8 steps) on 16 vCPUs (AMD EPYC), summing to 49 min.", "r²SCAN+U+rVV10 single point, 18 runs (spin-polarised): from 10 s (30 atoms, 50 k-points) to 2.1 min (150 atoms, 8 k-points, cell with vacuum) on 16 vCPUs (AMD EPYC), summing to 15 min.", "r²SCAN+U+rVV10 single point with band energies, 7 runs (spin-polarised): from 9 s (30 atoms, 24 k-points, bands at 1 k-point) to 4.7 min (150 atoms, 8 k-points, bands at 22 k-points, cell with vacuum) on 16 vCPUs (AMD EPYC), summing to 19 min.", "HSE06 single point with band energies (30 atoms, 24 k-points, bands at 3 k-points, spin-polarised): 62 s on 16 vCPUs (AMD EPYC).", "HSE06 single point, 5 runs (spin-polarised, cell with vacuum): from 2.8 min (60 atoms, 6 k-points) to 8.9 min (90 atoms, 6 k-points) on 16 vCPUs (AMD EPYC), summing to 28 min.", "Together these used 36 vCPU-hours.", "These runs were for 5 cuts of its faces together."]}}